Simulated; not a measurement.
{"formula": "CsKHgF6", "space_group": "P3m1", "property": "band gap", "method": {"name": "HSE06, without phonons or spin–orbit coupling, but for the values that name the coupling", "program": "dft", "known_error": "We have no test on such magnets, and in our tests on 44 magnetic insulators of 3d metals HSE06 missed the measured gap by 0.7 eV on average."}, "notes": ["Whether the gap is direct is judged in the zone of the magnetic cell, which is twice as large as the crystal's primitive cell and folds its bands.", "That is with the moments along c, and is only an estimate, since a magnet's band edges may be other states in the two methods.", "The remaining notes are on the crystal's structure and ground state.", "r²SCAN can choose the wrong magnetic order, or give one to a crystal that really has none."], "values": {"band_gap_eV": 2.52, "gap_type": "indirect", "least_direct_gap_eV": 2.57, "band_gap_with_spin_orbit_eV": 2.46, "sizes_of_the_largest_moments_within_atomic_spheres_μB": {"Hg": 0.59, "F": 0.25}}, "structure": {"cell": {"a": 6.184, "c": 4.84}, "sites": [["Cs", "1a", 0, 0, 0], ["K", "1b", "1/3", "2/3", 0.4458], ["Hg", "1c", "2/3", "1/3", 0.7151], ["F", "3d", 0.4982, 0.5018, 0.9318], ["F", "3d", 0.8288, 0.1712, 0.4798]], "relaxed_in": "r²SCAN", "starting_structure": "a calculated one from the Alexandria database"}, "ground_state": {"method": "r²SCAN", "program": "dft", "energy_above_hull_meV_per_atom": 14, "band_gap_eV": 1.2, "band_gap_with_spin_orbit_eV": 1.13, "magnetic_order": "antiferromagnetic"}, "notes_on_the_results": {"notes": ["The gap with spin–orbit coupling is HSE06's, less the 0.06 eV that the coupling takes from the gap in r²SCAN on this structure.", "The remaining notes are on the crystal's structure and ground state.", "The crystal's relaxation began in space group P3 with 9 atoms in the primitive cell, and ended within 0.03 Å of the higher symmetry of space group P3m1."]}, "run_times": {"this_property": ["HSE06 single point with band energies (18 atoms, 30 k-points, bands at 6 k-points, spin-polarised): 1.7 min on 16 vCPUs (Intel Xeon)."]}}